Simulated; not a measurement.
{"formula": "LiCoMnO4", "space_group": "Imma", "property": "orbital make-up of the electronic states", "method": {"name": "r²SCAN+U (U = 2.3 eV on Co and 1.7 eV on Mn), with Löwdin's projections of the states", "program": "our DFT code", "known_error": "In our tests on eleven compounds of Cr to Ni, VASP's U, which acts on other orbitals than our DFT code's, gave the d states 1 to 9 points more of the valence edge, in one made the lowest empty state another band's, and moved the d states' centre up by up to 0.4 eV and the anion's p down by up to 0.6 in the five where those were compared, while another choice of orbitals often changes a share by 10 to 60% of itself."}, "notes": ["Our DFT code projects the states on free atoms' orbitals, made orthogonal by Löwdin's method, and our own script averages over energy, so counts and shares are approximate.", "A shell's centre is the mean energy of the middle 80% of its filled states, over all its element's atoms, and its marks are the means around their 10% and 90% points. Its count includes its share of the bonds, so a formally empty shell has one too.", "What a shell has below the lowest energy that is counted, as in the 2s bands of N, O and F, is left out, so its count can be short.", "Energies are from the valence-band top, and states are counted down to −12 eV. A shell may have gaps between its marks, so its centre is a mean and needn't be a level. Weight in a distant band can pull a mark far out, and the centre too.", "The U lowers the filled states of the shell that it acts on and raises the empty ones, so these figures depend on its size.", "The shares of the highest filled and the lowest empty state are means over any states that are degenerate with them. Those within 0.3 eV can differ, since a flatter band nearby can outweigh that state.", "The rest of the states lies in shells that aren't named, such as most elements' outer s, or in no orbital, as between the atoms. Most metals' empty p shells aren't projected on, so their neighbours' counts and shares take in part of that weight.", "The remaining notes are on the crystal's structure and ground state.", "In our tests on oxides, the gap in r²SCAN with a U missed measured ones by 0.5 eV on average, and was about as often too wide as too narrow.", "r²SCAN+U can choose the wrong magnetic order, or give one to a crystal that really has none."], "caution": "The crystal's structure or ground state is in some doubt; see the notes after the results.", "structure": {"cell": {"a": 5.684, "b": 5.709, "c": 7.999}, "sites": [["Li", "4e", 0, 0.25, 0.6286], ["Co", "4c", 0.25, 0.25, 0.25], ["Mn", "4a", 0, 0, 0], ["O", "8h", 0, 0.0269, 0.236], ["O", "8i", 0.2231, 0.25, 0.0105]], "relaxed_in": "r²SCAN+U (U = 2.3 eV on Co and 1.7 eV on Mn)", "starting_structure": "a calculated one from the Open Quantum Materials Database"}, "values": {"filled_shells": {"Co 3d": {"electrons_per_atom": 7.2, "centre_eV": -1.86, "lower_mark_eV": -4.9, "upper_mark_eV": -0.4}, "Mn 3d": {"electrons_per_atom": 4.8, "centre_eV": -4.13, "lower_mark_eV": -6.2, "upper_mark_eV": -1.6}, "O 2p": {"electrons_per_atom": 5.0, "centre_eV": -3.22, "lower_mark_eV": -5.5, "upper_mark_eV": -0.9}}, "shares_within_0.3_eV_of_the_valence_band_top_percent": {"Co 3d": 54, "O 2p": 43, "Mn 3d": 1, "the rest": 1}, "shares_within_0.3_eV_of_the_conduction_band_bottom_percent": {"Mn 3d": 52, "O 2p": 38, "Co 3d": 2, "the rest": 7}, "shares_of_the_highest_filled_state_percent": {"Co 3d": 59, "O 2p": 40, "the rest": 1}, "shares_of_the_lowest_empty_state_percent": {"Mn 3d": 54, "O 2p": 34, "Co 3d": 3, "the rest": 10}}, "ground_state": {"method": "r²SCAN+U", "program": "our DFT code", "energy_above_hull_meV_per_atom": 0, "magnetic_order": "antiferromagnetic"}, "notes_on_the_results": {"notes": ["The remaining notes are on the crystal's structure and ground state.", "The crystal's relaxation began in space group C2/c with 14 atoms in the primitive cell, and ended within 0.03 Å of the higher symmetry of space group Imma.", "Learned potentials relaxed some other structures of this formula and put them higher, and DFT didn't calculate them, so one may still be lower."]}, "run_times": {"this_property": ["Our DFT code, r²SCAN+U single point with density of states (28 atoms, 100 k-points, 700-point k-mesh for the density of states, spin-polarised): 2.4 min on 16 vCPUs (Intel Xeon)."]}}